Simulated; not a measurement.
{"formula": "TaO(PO4)", "space_group": "P4/n", "property": "Seebeck coefficient against doping and temperature", "of": {"carriers": "holes"}, "method": {"name": "Boltzmann equation at a constant relaxation time, on HSE06's bands with spin–orbit coupling, as our own script fitted them to its levels and r²SCAN's", "program": "The DFT code and BoltzTraP2 26.3.1", "known_error": "In our only tests with gaps over 1 eV in r²SCAN, on three oxides and TiCoSb, whose gaps reach 2.2 eV, it fell short of all 14 measured coefficients, typically by a third."}, "notes": ["BoltzTraP2 interpolated the bands from 189 k-points that symmetry leaves distinct, and misses further points near the edges by about 1 meV.", "Each mass is that of one parabolic band with as many holes and the same conductivity or Seebeck coefficient.", "The values without an axis are for grains of all orientations side by side.", "While one sign of carrier conducts, the coefficient depends on how the relaxation time changes with energy, and not on its length. The second set of values has scattering in proportion to the density of states, which in doped crystals missed measurements by more, nearly always falling short, and sometimes had the wrong sign.", "Doping only moves the Fermi level in the static crystal's bands, which is crude at 10²¹ per cm³. Phonon drag and polarons are left out, and whether the crystal can be so doped or so heated isn't calculated.", "The remaining notes are on the crystal's structure and ground state.", "In a wide-gap oxide of Ti, V, Nb, Ta, Mo or W, the gap in r²SCAN is typically 0 to 15% below the measured edge of absorption, by our tests."], "caution": "Some of these results are doubtful; see the notes after them.", "structure": {"origin_choice": 2, "cell": {"a": 6.447, "c": 3.998}, "sites": [["Ta", "2c", 0.25, 0.25, 0.2677], ["P", "2a", 0.25, 0.75, 0], ["O", "2c", 0.25, 0.25, 0.7206], ["O", "8g", 0.0557, 0.738, 0.7821]], "relaxed_in": "r²SCAN", "starting_structure": "a calculated one from the Materials Project"}, "values": {"net_doping_per_cm3": [1e+18, 1e+19, 1e+20, 1e+21], "seebeck_coefficient_microvolt_per_K": {"300 K": [729, 531, 334, 146], "600 K": [804, 606, 408, 214], "900 K": [845, 647, 448, 252]}, "seebeck_coefficient_with_scattering_by_density_of_states_microvolt_per_K": {"300 K": [688, 489, 294, 119], "600 K": [773, 575, 377, 186], "900 K": [819, 620, 422, 228]}, "seebeck_coefficient_by_axis_microvolt_per_K": {"a": {"300 K": [719, 520, 323, 135], "600 K": [798, 600, 402, 210], "900 K": [847, 649, 451, 256]}, "c": {"300 K": [743, 545, 348, 160], "600 K": [811, 613, 415, 218], "900 K": [842, 644, 446, 247]}}, "conductivity_over_relaxation_time_1e18_per_ohm_m_s": {"300 K": [0.013, 0.13, 1.3, 12], "600 K": [0.011, 0.11, 1.1, 11], "900 K": [0.01, 0.1, 1.0, 9.8]}, "conductivity_over_relaxation_time_by_axis_1e18_per_ohm_m_s": {"a": {"300 K": [0.011, 0.11, 1.1, 9.8], "600 K": [0.009, 0.09, 0.89, 8.4], "900 K": [0.008, 0.08, 0.8, 7.7]}, "c": {"300 K": [0.016, 0.16, 1.6, 16], "600 K": [0.016, 0.16, 1.6, 15], "900 K": [0.014, 0.14, 1.4, 14]}}, "fermi_level_below_the_valence_band_top_eV": {"300 K": [-0.16, -0.1, -0.04, 0.04], "600 K": [-0.37, -0.25, -0.13, 0.0], "900 K": [-0.6, -0.42, -0.24, -0.05]}, "conductivity_mass_in_electron_masses": {"300 K": [2.2, 2.2, 2.2, 2.4], "600 K": [2.5, 2.5, 2.5, 2.6], "900 K": [2.8, 2.8, 2.8, 2.9]}, "seebeck_mass_in_electron_masses": {"300 K": [6.2, 6.2, 6.2, 5.9], "600 K": [5.6, 5.6, 5.5, 5.4], "900 K": [5.1, 5.1, 5.1, 5.0]}, "highest_power_factor_over_relaxation_time_1e10_W_per_m_K2_s": {"300 K": 26, "600 K": 49, "900 K": 62}, "doping_at_that_power_factor_per_cm3": {"300 K": 8e+20, "600 K": 1e+21, "900 K": 1e+21}, "seebeck_coefficient_at_that_power_factor_microvolt_per_K": {"300 K": 161, "600 K": 214, "900 K": 252}, "gap_of_these_bands_eV": 5.46}, "ground_state": {"method": "r²SCAN", "program": "dft", "energy_above_hull_meV_per_atom": 20, "magnetic_order": "none"}, "notes_on_the_results": {"notes": ["The bands are r²SCAN's, corrected by a fit to HSE06's own levels at 39 k-points. Near the edges the fit misses a point that is left out of it by about 3 meV, on average.", "The bands have a gap of 5.46 eV, against a gap of 4.32 eV in r²SCAN with spin–orbit coupling.", "Within 0.3 eV of their top, the valence bands have maxima at R (2 valleys, shared by 2 bands), at Z (one valley, 0.06 eV lower), at Γ (one valley, 0.09 eV lower) and at Z (one valley, 0.14 eV lower). Valleys with a barrier of under 15 meV between them count as one.", "The highest power factor is sought among the dopings of 10¹⁷ to 10²¹ per cm³ that give the coefficient the carriers' own sign, and leave the Fermi level within 0.5 eV of the gap. At 600 and 900 K it is still rising at one of those limits.", "The remaining notes are on the crystal's structure and ground state.", "The crystal lies 20 meV per atom above another structure of this formula, one from the Materials Project in space group Pnma."]}, "run_times": {"this_property": ["r²SCAN+SOC single point with band energies, 6 runs (14 atoms, 54 k-points): from 7 s (bands at 4 k-points) to 21 s (bands at 85 k-points) on 16 vCPUs (AMD EPYC), summing to 74 s.", "Gaussian-process model of a hybrid's correction to the bands, 3 runs: 1 to 2 s each on 4 vCPUs (AMD EPYC), summing to 4 s.", "HSE06+SOC single point with band energies, 2 runs (14 atoms, 45 k-points, light settings): 68 s (bands at 18 k-points) and 68 s (bands at 12 k-points) on 16 vCPUs (AMD EPYC).", "BoltzTraP2, band interpolation and Boltzmann transport (14 atoms, 16 bands, 189 irreducible k-points): 6 s on 4 vCPUs (AMD EPYC).", "BoltzTraP2, band interpolation and search for valleys (14 atoms, 16 bands, 189 irreducible k-points): 3 s on 4 vCPUs (AMD EPYC).", "Together these used 57 vCPU-minutes."]}}